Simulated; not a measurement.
{"defect": "a dangling bond on N, backed by two Si", "passivant": "O in place of the N", "place": "3.2 Å into the amorphous Si₂N₂O from interface 2, Si(001) under Si₂N₂O", "stack": "Si₂N₂O on Si(001)", "series": ["one dangling bond's passivants (at H172, a dangling bond on N, backed by two Si) in a stack of Si₂N₂O on Si(001), by the passivant", "O in place of the N on the dangling bonds in a stack of Si₂N₂O on Si(001)"], "model": "The clean cell has 244 atoms and is 11.5 × 11.5 Å in the plane. It repeats 18 Å of Si and 10 Å of amorphous Si₂N₂O, with no vacuum. In the plane the Si has r²SCAN's lattice constant (a = 5.444 Å). The film is one small, fully bonded network of about 2.9 g/cm³, which stands in for the glass. The channel's atoms with one, two and three bonds to O or N number 2, 6 and 1 at interface 1, and 2, 6 and 1 at interface 2. The cell is one of 48 networks that were annealed by switching bonds under a model of springs, with eight H atoms on chosen sorts of site. The learned potential PET-MAD relaxed the lowest, and r²SCAN chose among eight for a low energy, a clean gap, a small field in the channel and a usual density. The first choice broke bonds as it aged, and this is a later one. The cell was aged until 47 anneals and pushes with PET-MAD proposed nothing that r²SCAN put 0.01 eV lower. r²SCAN then relaxed its atoms and its period. A real interface has many local structures, and this is only one.", "method": "Plane-wave PAW DFT in our DFT code, with waves that fade out about a cutoff of 510 eV and end at 561, the one k-point (¼, ¼, ¼) and 0.01 eV of Gaussian smearing. The meta-GGA r²SCAN and the screened hybrid HSE06 each relaxed all the atoms, at a fixed lattice. The learned potential PET-MAD, which knows no charge, relaxed 11 starts of the bare defect and 15 with the passivant, and proposed their forms. Rough neutral single points, and then the relaxed states' orbitals, suggested which charges could be stable with the Fermi level between about -1.6 and 2.7 eV on HSE06's scale below. No charge past ±4 was tried, nor past ±2 in a cell that differs from the clean one only by an O atom or an added H. r²SCAN relaxed the likeliest forms, and any that were built by rule, with the charge +1, 0 or −1 when bare and +1 or 0 with the passivant. HSE06 relaxed the lowest of them, and further starts. Each charge's lowest state was then solved again with a free spin and a search for lower electronic states. A charge counts only if it stays at the defect, and its periodic images are removed by this study's own solution of Komsa and Pasquarello's model for layered dielectrics. The single points are only of the charges that HSE06 holds. So small a cell can't show a shallow level. A layer's band edges are calculated apart, in the same functional on a k-mesh, and lined up by the potential at its inner atoms. They are the bulk material's, and lack a thin layer's confinement, though a monolayer's are those of the lone sheet. A crystal's have r²SCAN's shift from spin–orbit coupling, which nothing else has, and a glass's lie in the tails of its bands. No energy has vibrations or temperature.", "known_errors": "Against 10 measured activation energies of H₂'s reaction with dangling bonds and of the H's loss, with zero-point terms, HSE06 was 0.35 eV off on average (16% of their size). That missed our marks, but beat predicting no change between like cases. The others' mean misses were: HISS 0.36 eV (17%), r²SCAN 0.39 eV (18%). At the Si and Ge of a channel, its barriers counted from H₂ in the gas were on average 0.33 eV too low (21%), and its energies to free an H atom 0.48 eV too high (18%). Some of the measured barriers count from H₂ dissolved in the oxide, which could move that first error by 0.1 eV (6%) either way. Those are all in Si, SiGe, SiC or SiO₂, and no other material's, passivant's or step's energy was checked. r²SCAN's anharmonic X–H stretches were on average 2.6% from 12 measured ones, some of them on free surfaces. That failed our check, as it did no better between like cases than predicting no change. Against 10 measured levels of dangling bonds at Si and SiC under SiO₂, HSE06 was 0.58 eV off on average (28% of the gap). That failed our check, as it did no better between like cases than predicting no change. On Si its +1/0 levels were on average 0.31 eV too low (28%), and its 0/−1 levels 0.13 eV too high (12%). On SiC those of a C adatom over a second-layer C, which may not be the measured centre, were 2.01 eV too high (62%). Against 46 measured levels of main-group defects in bulk crystals, placed in the middle of such stacks' channels, HSE06 gave a value for 43, and was 0.13 eV off on average (7% of the gap). That missed our marks, but beat predicting no change between like cases. Against 24 measured levels of transition metals placed likewise, HSE06 was 0.18 eV off on average (13% of the gap). That passed our check. Against 9 measured levels in insulators, which are less surely assigned, HSE06 gave a value for 7, and was 0.54 eV off on average (8% of the insulator's calculated gap), mostly too low. That missed our marks, but beat predicting no change between like cases. Against 36 measured valence offsets at insulators, HSE06 was 0.73 eV off on average (36% of their size), mostly too low. That missed our marks, but beat predicting no change between like cases. HSE06's isotropic hyperfine couplings were a median of 22% from 9 measured ones. That missed our marks, but beat predicting no change between like cases. A 4×4 k-mesh moved r²SCAN's formation energies of seven defects by up to 0.03 eV (about 1%) in a stack on Si that is 12 Å wide, and a Si vacancy's by 0.18 eV (about 5%) in one of 11 Å. The search for forms had one round unless the method says two, and it can miss a lower one, above all in a glass. After one round, a harder search put some charge over 0.1 eV lower in r²SCAN in 18 of 70 random defects, by 0.55 eV on average (19% of those formation energies) and up to 1.3. After two, a third round did so in 8 of 50 others, by 0.47 eV on average (23% of those formation energies) and up to 1.0. A state with fewer than two unpaired electrons had our DFT code's light search for lower electronic states, and its standard one lowered none of 180 such states. In 139 defects, VASP's r²SCAN levels on the same structures differed by 0.02 eV on average (0.8% of the first layer's HSE06 gap). In 73 cases drawn at random, a wider search from another seed found a passivated form over 0.1 eV lower in r²SCAN for 21, by up to 3.44 eV (74% of its binding energy). In 69 cases, VASP's r²SCAN binding energy on the same structures differed by 0.03 eV on average (0.5%).", "notes": ["Bare: The defect may have further levels in its own layer's wider gap, since a charge whose orbital lies in the bands of Si can't be kept on it here.", "Bare: At a level outside the gap of Si, one of the two charges would in time give its carrier to those bands. It stays at the defect here, since this thin cell's gap is wider or its own atoms hold it.", "With the passivant: None of the other charges that were tried gave HSE06 a deep level in that range. This cell can't show a shallow level.", "With the passivant: The defect may have further levels in its own layer's wider gap, since a charge whose orbital lies in the bands of Si can't be kept on it here."], "conventions": "Edges, levels and orbitals count from each functional's own valence edge of Si, where that layer comes nearest to the bare defect. A built-in field makes that edge vary with depth, which moves any energy that changes the charge. A binding energy is what it takes to remove the passivant, and a reaction energy is negative where passivation gives energy off. An energy at an edge or at mid-gap has the Fermi level there in Si, and each defect in its lowest held charge. Atoms keep their numbers in the clean stack, added ones follow those, and z runs across the layers. Each near atom is at its periodic image nearest the defect, so a bond may cross the cell's edge. An IAO charge is an atom's charge in our DFT code's intrinsic atomic orbitals.", "band_edges_eV": {"HSE06": {"Si": {"valence": 0.0, "conduction": 1.13}, "amorphous Si₂N₂O": {"valence": -1.67, "conduction": 3.34}}, "HISS": {"Si": {"valence": 0.0, "conduction": 1.41}, "amorphous Si₂N₂O": {"valence": -1.96, "conduction": 3.92}}, "TASK": {"Si": {"valence": 0.0, "conduction": 1.0}, "amorphous Si₂N₂O": {"valence": -1.55, "conduction": 3.75}}, "r²SCAN": {"Si": {"valence": 0.0, "conduction": 0.76}, "amorphous Si₂N₂O": {"valence": -1.31, "conduction": 2.76}}, "G₀W₀ from HSE06, in the bulk crystal, on HSE06's scale, with no like correction to the defect's levels": {"known_error": "G₀W₀'s edges aren't shown to be better than the hybrids'. It has no vertex terms or vibrations, its gap of Si is 1.41 eV, or 26% over the 1.12 measured at room temperature, and a start from r²SCAN made seven crystals' gaps 6 to 15% narrower.", "Si": {"valence": -0.55, "conduction": 0.86}}}, "reaction_energy_at_mid-gap_eV": {"exchanging atoms with O₂ molecules and N₂ molecules": {"HSE06": -4.59, "HISS": -4.84, "r²SCAN": -4.41}}, "effect on the gap of Si": {"bare, it has the charge −1 across the gap, as a fixed charge or an ionised acceptor; with the passivant, it is neutral across the gap": ["HSE06", "r²SCAN"], "bare, it has a deep level in the gap; with the passivant, it is neutral across the gap": ["HISS"]}, "lowest_held_charges_as_the_Fermi_level_rises_through_that_gap": {"bare": {"HSE06": ["−1"], "HISS": ["0", "−1"], "TASK": ["−1"], "r²SCAN": ["−1"]}, "passivated": {"HSE06": ["0"], "HISS": ["0"], "r²SCAN": ["0"]}}, "charge_transition_levels_eV": {"bare": {"+1/0": {"HSE06": -1.02, "HISS": -0.98, "TASK": -1.84}, "0/−1": {"HSE06": -0.11, "HISS": 0.16, "TASK": -0.58}}, "passivated": "No deep level was found."}, "agreement_of_the_functionals": {"all_give_the_reaction_with_the_elements_one_sign": true, "all_give_one_effect_on_the_gap": false}, "bare_at_mid-gap_in_HSE06": [{"charge": "−1", "net_spin_moment_mu_B": 0, "atoms": [{"atom": "N171", "bonds_angstrom": {"Si219": 1.633, "Si187": 1.639}, "bond_angles_degrees": [115.8], "iao_charge": -1.19, "iao_charge_in_the_clean_stack": -1.05}], "largest_move_of_a_host_atom_angstrom": {"within 5 Å": 0.29, "beyond": 0.04}, "localised_orbitals": [{"eV": -0.72, "spin": "both", "filling": 1.0, "share_on_the_near_atoms": 0.55, "largest_shares": {"N171": 0.31, "N167": 0.11}}, {"eV": -0.53, "spin": "both", "filling": 1.0, "share_on_the_near_atoms": 0.53, "largest_shares": {"N171": 0.34}}], "included_correction_for_periodic_images_eV": 0.13}], "passivated_in_HSE06": [{"charge": "0", "net_spin_moment_mu_B": 0, "atoms": [{"atom": "O245", "bonds_angstrom": {"Si219": 1.636, "Si187": 1.639}, "bond_angles_degrees": [122.0], "iao_charge": -0.9}], "new_bonds_angstrom": {"Si187–O245": 1.64, "Si219–O245": 1.64}, "largest_move_of_a_host_atom_angstrom": {"within 5 Å": 0.22, "beyond": 0.1}, "included_correction_for_periodic_images_eV": 0.0, "near_atoms_angstrom": {"O245": [0.0, 0.0, 0.0], "Si219": [-0.37, 0.44, -1.53], "Si187": [-0.07, 1.06, 1.25], "O233": [-0.03, 0.17, 2.62], "N167": [-0.42, 2.16, -1.47], "O228": [-1.91, 0.16, -1.84], "N164": [-1.41, 2.1, 1.14], "N147": [1.36, 2.04, 1.35], "N122": [0.49, -0.31, -2.77], "N127": [3.0, 0.11, 0.13], "H168": [0.45, 2.68, -1.44], "H170": [1.23, -2.6, -1.19], "O232": [-2.16, -2.13, 0.99], "Si179": [-1.7, 2.7, -0.51], "Si200": [2.75, 1.07, 1.59], "O226": [2.58, -2.28, 1.33], "Si182": [1.96, 0.43, -3.19]}}], "charges_tried_and_not_held_with_the_passivant": {"HSE06": {"+1": "a hole lay in the stack's own filled states, wholly or in part"}, "r²SCAN": {"+1": "a hole lay in the stack's own filled states, wholly or in part"}}, "run_times": ["r²SCAN relaxation in our DFT code, 6 runs (243 to 244 atoms): 43 to 461 s each on 16 vCPUs (AMD EPYC, Intel Xeon).", "search of the defect's forms with the learned potential PET-MAD, 2 runs (243 atoms): 161 to 261 s each on 16 vCPUs (AMD EPYC).", "r²SCAN single point with a search for lower states in our DFT code, 3 runs (243 to 244 atoms): 87 to 151 s each on 16 vCPUs (AMD EPYC, Intel Xeon).", "r²SCAN rough single points on the proposed forms in our DFT code, 3 runs (243 atoms): 59 to 155 s each on 16 vCPUs (AMD EPYC, Intel Xeon).", "HSE06 relaxation in our DFT code, 4 runs (243 to 244 atoms): 200 to 1,348 s each on 16 vCPUs (AMD EPYC, Intel Xeon).", "HSE06 single point with a search for lower states in our DFT code (244 atoms): 364 s on 32 vCPUs (AMD EPYC).", "HSE06 single point with a search for lower states in our DFT code, 4 runs (243 atoms): 29 to 52 s each on one H100.", "HISS single point with a search for lower states in our DFT code, 4 runs (243 atoms): 44 to 86 s each on one H100.", "HISS single point with a search for lower states in our DFT code (244 atoms): 365 s on 32 vCPUs (AMD EPYC).", "TASK single point with a search for lower states in our DFT code, 3 runs (243 atoms): 11 to 31 s each on one H100.", "TASK single point with a search for lower states in our DFT code (244 atoms): 93 s on 16 vCPUs (AMD EPYC).", "r²SCAN relaxation in our DFT code, 2 runs (243 atoms): 12 to 22 s each on one H100.", "r²SCAN single point with a search for lower states in our DFT code (243 atoms): 14 s on one H100.", "HSE06 relaxation in our DFT code, 2 runs (243 atoms): 16 to 40 s each on one H100."]}